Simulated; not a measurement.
{"formula": "Co2ZnSi", "space_group": "Fm-3m", "property": "plasma frequency and Fermi velocity", "method": {"name": "r²SCAN", "program": "The DFT code and BoltzTraP2 26.3.1", "known_error": "In our tests on 28 metals, its plasma frequencies missed the measured ones by 13% in the median and were mostly too high, most of all in the magnets Fe and FeSn, at 1.7 and 2.6 times the measured."}, "notes": ["BoltzTraP2 interpolated the bands from 224 irreducible k-points. The sums over the Fermi surface are at 300 K, without spin–orbit coupling, averaged over magnetic domains. The plasma frequency is Drude's, unscreened. All electrons are taken to have one mean free path λ, which isn't calculated. Correlations that make electrons heavier are left out.", "These are the figures of the magnetic order that is given, and can change much with that order.", "The remaining notes are on the crystal's structure and ground state.", "r²SCAN puts the magnetic metals Cr, Fe and Co too low in energy beside many of their compounds, so one that has been made can seem unstable, most of all where that element is among its competing phases.", "r²SCAN can give a metal moments that are too large, or that the real one lacks, and can choose the wrong order."], "caution": "The crystal's structure or ground state is in some doubt; see the notes after the results.", "structure": {"cell": {"a": 5.573}, "sites": [["Co", "8c", 0.25, 0.25, 0.25], ["Zn", "4a", 0, 0, 0], ["Si", "4b", 0.5, 0.5, 0.5]], "relaxed_in": "r²SCAN", "starting_structure": "a calculated one from the Alexandria database"}, "values": {"plasma_frequency_eV": 4.8, "rms_fermi_velocity_1e5_m_per_s": 5.67, "resistivity_times_mean_free_path_1e-16_ohm_m2": 13.0}, "ground_state": {"method": "r²SCAN", "program": "dft", "energy_above_hull_meV_per_atom": 31, "magnetic_order": "antiferromagnetic"}, "notes_on_the_results": {"notes": ["On their own k-mesh, these sums have 0.30 states per eV and atom at the Fermi level.", "The remaining notes are on the crystal's structure and ground state.", "The crystal lies 31 meV per atom above another structure of this formula, one from Alexandria in space group P4/mmm.", "In its magnetic order, a distortion strains the crystal by up to 1.6%, which is averaged out in the structure that is given."]}, "run_times": {"this_property": ["r²SCAN single point with band energies, 3 runs (8 atoms, 972 k-points, spin-polarised): from 9 s (bands at 90 k-points) to 21 s (bands at 320 k-points) on 16 vCPUs (AMD EPYC), summing to 40 s.", "BoltzTraP2, band interpolation and Boltzmann transport, 2 runs (8 atoms, 10 bands): 9 s (90 irreducible k-points) and 13 s (224 irreducible k-points) on 4 vCPUs (AMD EPYC).", "Together these used 12 vCPU-minutes."]}}